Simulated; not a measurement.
{"step": "cyclo[C(CHCH3)CHCHCHCHCH]* + O* → cyclo[C(CHCH2)CHCHCHCHCH]* + OH*", "face": "Mo(111)", "about": "Part of a network of reactions for the thermal atomic layer deposition of Mo on itself. The slab was cut from the crystal at rev-vdW-DF2's lattice (a = 3.149 Å), and is 9.7 Å thick, with its lowest 50% of atoms held. In rev-vdW-DF2 its surface energy is 8% above that of the lowest face that was tried, (110). In rev-vdW-DF2's tests of this slab with Cl, CO and an adatom, a finer k-mesh than the energies' moved an energy of adsorption by up to 0.03 eV (1.5%), a wider cell (where the site was the same) by 0.010 eV (0.6%), and more held layers by 0.06 eV (3.7%), where the percentages are of those energies' mean size.", "method": "Plane-wave PAW DFT in our DFT code. rev-vdW-DF2 made the structures and vibrations, from starts that learned potentials proposed, and r²SCAN+rVV10, optB88-vdW and RPBE are single points on those structures. optB88-vdW is close kin to rev-vdW-DF2, so their agreement shows little, and RPBE has no dispersion, so it binds large fragments too weakly. A star marks what is adsorbed. Each fragment is alone in its cell on a clean face, where a film that grows is crowded and rough. Energies are electronic, with no zero-point energy unless they say so. The slab is Mo84, with its lowest 42 atoms held, in a cell of 1.20 nm² by 27.5 Å, with a dipole correction. Its k-mesh is 2×2 shifted for structures and 3×3 shifted for energies, which are extrapolated from a Gaussian smearing of 0.2 eV. Each energy had a search for lower electronic states. rev-vdW-DF2's also tested for a magnet, and the other methods have spin only where it found one. Wavenumbers are with the slab held still, so by the reduced mass the stretch of a bond to one of its atoms is too low, by up to about half where that atom is much the lighter. Reactants and products are each at their lowest found, and apart, from runs that aren't among those timed here. Atoms count as bonded within 1.22 times the sum of their covalent radii plus 0.1 Å, and hollows of different stacking aren't told apart.", "search": "The learned potential PET-MAD began 18 scans and 40 guesses with the bonds half made, and refined the lowest, which it also tried at 24 other places. Another learned potential climbed from 32 copies of the lowest tops. DFT tried 4 of the lowest paths, and a lower one may exist. Moves between sites and conformers are taken to be faster than the step. One calculator jumped between all these structures, which is the likely cause of any warning on its trajectory's energy.", "known_errors": ["Against 15 barriers of small molecules on Ru, Rh, Ir and NiAl, derived from measurements (three are those of functionals that match molecular beams, one of them RPBE), the mean absolute error was 0.41 eV (46% of the mean size) in rev-vdW-DF2, 0.50 (55%) in r²SCAN+rVV10, 0.35 (39%) in optB88-vdW and 0.16 (18%) in RPBE. On average rev-vdW-DF2 put the 7 from the gas 0.56 eV (77%) too low, the 5 splittings on the surface 0.29 eV (31%) too low and the 3 recombinations 0.28 eV (22%) too high. In rev-vdW-DF2, 29 differences between them of over 0.2 eV (0.87 on average) were 58% off, and 86% had the right sign. So rev-vdW-DF2 missed our pass mark (0.2 eV and 25%, with differences under 50% off and 85% right in sign). RPBE met it. Trends between faces are barely tested. No measured case had a halogen, a precursor or a large ligand, or was on Mo or a silicide.", "A random 162 steps were searched again on PET-MAD alone, about three times as hard and from another seed. In rev-vdW-DF2 its top was over 0.1 eV lower (about 14% of a typical barrier) in 24, and that much higher in 11. Only 10 of the lower ones were converged saddles that lead to the products, and those were at most 0.5 eV lower.", "As a test of the program alone, VASP made r²SCAN+rVV10 single points on the same structures for 1099 steps of smaller fragments without spin. Its barriers differed from our DFT code's by a mean 0.004 eV (0.6% of their mean size), and by at most 0.03."], "outcome": "The top is a saddle that was converged on DFT's forces, with a negative curvature along its mode. DFT relaxations from its two sides gave the structures before and after it. Those could stop at 0.05 eV/Å, so either may be a shelf and no true minimum.", "top_above_the_reactants_eV": {"rev-vdW-DF2": 0.79, "r²SCAN+rVV10": 0.81, "optB88-vdW": 0.83, "RPBE": 0.66, "range": "0.17 eV, 22% of their mean size (0.04 eV without RPBE)"}, "reaction_energy_eV": {"rev-vdW-DF2": 0.31, "r²SCAN+rVV10": 0.2, "optB88-vdW": 0.37, "RPBE": 0.26, "range": "0.17 eV, 60% of their mean size (0.17 eV without RPBE)", "signs": "agree"}, "rates": {"about": "By transition-state theory, at kT/h over the highest in free energy of the top and the two sides, with no tunnelling, diffusion or count of equivalent paths. Where two fragments meet, a constant is per site, and is to be multiplied by both coverages. The adsorbate's atoms vibrate harmonically on a rigid slab, with imaginary modes and those under 50 cm⁻¹ raised to that, which understates the entropy of what is loosely bound.", "°C": [200, 300, 400], "forward": {"rev-vdW-DF2_zero_point_change_to_the_top_eV": -0.21, "rev-vdW-DF2_prefactor_over_the_top_at_300_°C_per_s": "5.2e+12", "log10_rate_constant_per_s": {"rev-vdW-DF2": [6.5, 7.6, 8.4], "r²SCAN+rVV10": [6.3, 7.5, 8.3], "optB88-vdW": [6.0, 7.3, 8.2], "RPBE": [7.9, 8.8, 9.5], "range": [1.9, 1.5, 1.3], "range_without_RPBE": [0.5, 0.3, 0.2]}}, "backward": {"rev-vdW-DF2_zero_point_change_to_the_top_eV": -0.08, "rev-vdW-DF2_prefactor_over_the_top_at_300_°C_per_s": "2.5e+12", "log10_rate_constant_per_s": {"rev-vdW-DF2": [8.1, 8.8, 9.4], "r²SCAN+rVV10": [6.7, 7.7, 8.4], "optB88-vdW": [8.3, 9.0, 9.5], "RPBE": [9.0, 9.6, 10.0], "range": [2.3, 1.9, 1.6], "range_without_RPBE": [1.6, 1.3, 1.1]}}}, "in_rev-vdW-DF2": {"apart": {"cyclo[C(CHCH3)CHCHCHCHCH]*": "C to 2 Mo; H to 1 Mo; C to 1 Mo (×6)", "O*": "O to 4 Mo", "cyclo[C(CHCH2)CHCHCHCHCH]*": "C to 2 Mo (×3); C to 1 Mo (×4)", "OH*": "O to 2 Mo"}, "along_the_path": {"before": {"eV_against_the_top_on_the_structures_mesh": -0.68, "parting_C1–H4_Å": 1.15, "forming_H4–O18_Å": 2.44, "bonded": "C to 1 Mo (×5); H to 1 Mo; C to 2 Mo (×2); O to 2 Mo"}, "top": {"eV_against_the_top_on_the_structures_mesh": 0.0, "parting_C1–H4_Å": 1.46, "forming_H4–O18_Å": 1.27, "bonded": "C to 1 Mo (×6); C to 2 Mo (×2); O to 2 Mo"}, "after": {"eV_against_the_top_on_the_structures_mesh": -0.4, "parting_C1–H4_Å": 2.21, "forming_H4–O18_Å": 0.98, "bonded": "C to 1 Mo (×6); C to 2 Mo (×2); O to 2 Mo"}}, "at_the_top": {"bonds_to_the_slab_Å": {"C1–Mo(s)": [2.41], "C5–Mo(s)": [2.24], "C7–Mo(s)": [2.64], "C8–Mo(s)": [2.29], "C10–Mo(s)": [2.35, 2.54], "C12–Mo(s)": [2.47, 2.52], "C14–Mo(s)": [2.17], "C16–Mo(s)": [2.59], "O18–Mo(s)": [2.01, 2.07]}, "own_bonds_Å": {"C1–C5": 1.47, "C5–C7": 1.42, "C7–C8": 1.47, "C8–C10": 1.46, "C10–C12": 1.47, "C12–C14": 1.45, "C7–C16": 1.46, "C14–C16": 1.43}, "bader_charge_e": -2.02, "bader_charges_e": {"C1": -0.29, "C5": -0.19, "C7": -0.04, "C8": -0.2, "C10": -0.25, "C12": -0.2, "C14": -0.2, "C16": -0.16, "O18": -1.1}, "work_function_eV": {"clean": 4.27, "with_it": 3.87}, "d_band_centre_of_the_bonded_atoms_when_clean_eV": -0.13, "largest_move_of_a_slab_atom_Å": 0.16, "wavenumbers_cm-1": "1444i 81 108 171 192 208 235 262 296 304 352 389 434 456 504 518 550 571 582 598 671 679 731 742 766 782 827 878 889 939 955 1000 1074 1092 1112 1173 1216 1259 1280 1303 1319 1342 1363 1380 1405 1451 2963 2972 2988 3015 3026 3033 3037 3067", "structure_Å": "C1 0.00 0.00 2.44; H2 0.91 -0.51 2.78; H3 -0.84 -0.25 3.11; H4 -0.55 -1.04 1.57; C5 0.11 1.46 2.26; H6 -0.79 2.05 2.43; C7 1.28 2.19 1.98; C8 1.21 3.66 1.91; H9 0.42 4.10 2.54; C10 2.43 4.44 1.74; H11 2.42 5.46 2.16; C12 3.73 3.77 1.80; H13 4.59 4.38 2.13; C14 3.77 2.38 2.18; H15 4.64 1.97 2.70; C16 2.60 1.57 2.00; H17 2.65 0.55 2.39; O18 -1.20 -2.07 1.23; Mo(s) 0.11 0.70 0.14; Mo(s) 0.87 4.98 0.06; Mo(s) 3.43 4.50 -0.59; Mo(s) 4.27 2.08 0.09; Mo(s) -1.61 -1.29 -0.64; Mo(s) -0.74 -3.65 0.09"}}, "run_times": ["a search for a fragment's poses with the learned potential PET-MAD (101 atoms): 566 s on 16 vCPUs (Intel Xeon).", "a search for a step's saddles with the learned potential PET-MAD (102 atoms): 1,629 s on 16 vCPUs (Intel Xeon).", "rev-vdW-DF2 search for a saddle and its ends in our DFT code, with the learned potential PET-MAD choosing the steps, 2 runs (102 atoms): 1,290 to 1,745 s each on 16 vCPUs (AMD EPYC).", "rev-vdW-DF2 relaxation of a slab in our DFT code (84 atoms): 71 s on 16 vCPUs (Intel Xeon).", "rev-vdW-DF2 single point on a slab in our DFT code, with a search for lower electronic states, 3 runs (84 to 102 atoms): 73 to 886 s each on 16 vCPUs (AMD EPYC, Intel Xeon).", "r²SCAN+rVV10 single point on a slab in our DFT code, with a search for lower electronic states, 2 runs (84 to 102 atoms): 220 to 605 s each on 16 vCPUs (AMD EPYC).", "optB88-vdW single point on a slab in our DFT code, with a search for lower electronic states, 2 runs (84 to 102 atoms): 70 to 85 s each on 16 vCPUs (AMD EPYC).", "RPBE single point on a slab in our DFT code, with a search for lower electronic states, 2 runs (84 to 102 atoms): 80 to 95 s each on 16 vCPUs (AMD EPYC).", "searches for saddles and their ends with a learned potential, and not DFT (102 atoms): 17 s on one shared H100.", "rev-vdW-DF2 force constants of an adsorbate by finite differences in our DFT code, 3 runs (102 atoms): 983 to 1,315 s each on 16 vCPUs (AMD EPYC)."]}